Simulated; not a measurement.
{"formula": "C6H16Cl2N2O3", "space_group": "P2_1", "property": "orbital make-up of the electronic states", "method": {"name": "r²SCAN+rVV10, with Löwdin's projections of the states", "program": "our DFT code", "known_error": "In our tests on 61 crystals, our DFT code and VASP agreed within 0.05 eV on a centre and 1 point on a share nine times in ten, but another choice of orbitals often changes a share by 10 to 60% of itself, and typically moves a centre by 0.1 eV, or by 0.3 for an early metal's d and 0.7 for a metal's p."}, "notes": ["Our DFT code projects the states on free atoms' orbitals, made orthogonal by Löwdin's method, and our own script averages over energy, so counts and shares are approximate.", "A shell's centre is the mean energy of the middle 80% of its filled states, over all its element's atoms, and its marks are the means around their 10% and 90% points. Its count includes its share of the bonds, so a formally empty shell has one too.", "What a shell has below the lowest energy that is counted, as in the 2s bands of N, O and F, is left out, so its count can be short.", "Energies are from the valence-band top, and states are counted down to −12 eV. A shell may have gaps between its marks, so its centre is a mean and needn't be a level. Weight in a distant band can pull a mark far out, and the centre too.", "The shares of the highest filled and the lowest empty state are means over any states that are degenerate with them. Those within 0.3 eV can differ, since a flatter band nearby can outweigh that state.", "The rest of the states lies in shells that aren't named, such as most elements' outer s, or in no orbital, as between the atoms.", "The remaining notes are on the crystal's structure and ground state.", "In a crystal of molecules, the gap in r²SCAN+rVV10 was typically 35 to 45% narrower than by G₀W₀ in our tests."], "structure": {"cell": {"a": 8.579, "b": 7.054, "c": 9.656, "beta": 106.61}, "sites": [["C", "2a", 0.0141, 0, 0.3476], ["C", "2a", 0.0542, 0.5817, 0.804], ["C", "2a", 0.1574, 0.7075, 0.2993], ["C", "2a", 0.177, 0.8996, 0.3722], ["C", "2a", 0.2201, 0.676, 0.8236], ["C", "2a", 0.2597, 0.8148, 0.9481], ["H", "2a", 0.03, 0.1886, 0.1777], ["H", "2a", 0.0329, 0.1172, 0.4248], ["H", "2a", 0.0675, 0.474, 0.8884], ["H", "2a", 0.072, 0.4024, 0.6253], ["H", "2a", 0.0713, 0.6196, 0.335], ["H", "2a", 0.1137, 0.7221, 0.1822], ["H", "2a", 0.2075, 0.0643, 0.9946], ["H", "2a", 0.2194, 0.7525, 0.7249], ["H", "2a", 0.2592, 0.987, 0.3296], ["H", "2a", 0.2875, 0.9904, 0.5635], ["H", "2a", 0.3171, 0.5035, 0.2596], ["H", "2a", 0.3362, 0.5355, 0.4332], ["H", "2a", 0.3413, 0.4451, 0.7623], ["H", "2a", 0.3559, 0.4521, 0.9408], ["H", "2a", 0.4133, 0.6959, 0.3444], ["H", "2a", 0.4644, 0.601, 0.8691], ["O", "2a", 0.1653, 0.9666, 0.9178], ["O", "2a", 0.2499, 0.8664, 0.5224], ["O", "2a", 0.3647, 0.7884, 0.0612], ["N", "2a", 0.3155, 0.6059, 0.3358], ["N", "2a", 0.353, 0.5342, 0.851], ["Cl", "2a", 0.3211, 0.2792, 0.1154], ["Cl", "2a", 0.3418, 0.2958, 0.5779]], "relaxed_in": "r²SCAN+rVV10", "starting_structure": "a measured one from the Crystallography Open Database"}, "values": {"filled_shells": {"C 2p": {"electrons_per_atom": 2.7, "centre_eV": -4.67, "lower_mark_eV": -8.5, "upper_mark_eV": -1.8}, "H 1s": {"electrons_per_atom": 0.6, "centre_eV": -5.32, "lower_mark_eV": -9.0, "upper_mark_eV": -2.0}, "O 2p": {"electrons_per_atom": 4.7, "centre_eV": -3.46, "lower_mark_eV": -7.7, "upper_mark_eV": -0.4}, "N 2p": {"electrons_per_atom": 3.9, "centre_eV": -6.91, "lower_mark_eV": -8.6, "upper_mark_eV": -3.5}, "Cl 3p": {"electrons_per_atom": 5.7, "centre_eV": -0.68, "lower_mark_eV": -1.6, "upper_mark_eV": -0.3}}, "shares_within_0.3_eV_of_the_valence_band_top_percent": {"O 2p": 47, "Cl 3p": 28, "C 2p": 15, "H 1s": 5, "N 2p": 1, "the rest": 2}, "shares_within_0.3_eV_of_the_conduction_band_bottom_percent": {"C 2p": 54, "O 2p": 34, "H 1s": 4, "the rest": 8}, "shares_of_the_highest_filled_state_percent": {"O 2p": 50, "Cl 3p": 27, "C 2p": 14, "H 1s": 5, "N 2p": 1, "the rest": 2}, "shares_of_the_lowest_empty_state_percent": {"C 2p": 54, "O 2p": 33, "H 1s": 4, "the rest": 8}}, "ground_state": {"method": "r²SCAN+rVV10", "program": "our DFT code", "energy_above_hull_meV_per_atom": 122, "magnetic_order": "none"}, "run_times": {"this_property": ["Our DFT code, r²SCAN+rVV10 single point with density of states (58 atoms, 36 k-points, 336-point k-mesh for the density of states): 2.3 min on 16 vCPUs (AMD EPYC)."]}}